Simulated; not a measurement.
{"formula": "Cs3PaTe4", "space_group": "Cmmm", "property": "band gap under pressure", "method": {"name": "r²SCAN+rVV10, from cells of slightly less and more volume with the shape and atoms relaxed, at 0 K", "program": "dft", "known_error": "In our tests of r²SCAN on nine mostly stiff crystals without moments, the gap's dE/d ln V was on average 1.0 eV from the measured one and its dE/dP 7 meV per GPa, though a soft crystal's error per GPa can be many times that."}, "notes": ["The remaining notes are on the crystal's structure and ground state.", "Few compounds of Pa have been made, so a missing competing phase is likelier than usual.", "The ground state's two gaps alone don't show whether spin–orbit coupling has inverted the bands.", "Without spin–orbit coupling, a narrow gap in r²SCAN+rVV10 of a compound of Sb, Te, Hg or Tl can be too wide as well as too narrow.", "With spin–orbit coupling a gap in r²SCAN+rVV10 is usually too narrow, unless the bands are inverted, so it needn't be nearer the real one than the gap without."], "caution": "Some of these results are doubtful; see the notes after them.", "structure": {"cell": {"a": 10.778, "b": 14.625, "c": 4.716}, "sites": [["Cs", "2a", 0, 0, 0], ["Cs", "4f", 0.25, 0.25, 0.5], ["Pa", "2b", 0.5, 0, 0], ["Te", "4h", 0.3108, 0, 0.5], ["Te", "4i", 0, 0.3008, 0]], "relaxed_in": "r²SCAN+rVV10", "starting_structure": "a calculated one from the Alexandria database"}, "values": {"gap_slope_with_pressure_meV_per_GPa": 15.8, "gap_slope_with_log_volume_eV": -0.3, "least_direct_gap_slope_with_log_volume_eV": null, "hydrostatic_bulk_modulus_GPa": 19.2}, "ground_state": {"method": "r²SCAN+rVV10", "program": "dft", "energy_above_hull_meV_per_atom": 49, "band_gap_eV": 0.8, "band_gap_with_spin_orbit_eV": 0.54, "magnetic_order": "none"}, "notes_on_the_results": {"notes": ["With 2% less and more volume (steps of 0.02 in ln V), and the shape and atoms relaxed, the pressure changes by +0.40 and −0.36 GPa, which is a bulk modulus of 19.2 GPa. Each 1% of volume changes a by 0.17%, b by 0.48% and c by 0.34%.", "The r²SCAN+rVV10 gap changes by +6 meV when squeezed and by −6 meV when stretched, so dE/d ln V is −0.30 eV and dE/dP is 15.8 meV per GPa.", "The least direct gap changes by +3 meV when squeezed and by −12 meV when stretched. Those make no single slope. The squeezed side alone gives a dE/d ln V of −0.16 eV and the stretched side −0.62, and neither counts as a result.", "A slope of under 1 eV in the volume is within the method's error, so even its sign is unsure.", "Spin–orbit coupling may invert the bands, and these values, which leave it out, could then be far off.", "The remaining notes are on the crystal's structure and ground state.", "Another structure of this formula, one built by analogy with a form of Na₃PaTe₄, in space group P2/c, lies 46 meV per atom below the crystal."]}, "run_times": {"this_property": ["r²SCAN+rVV10 relaxation in a fixed cell, 8 runs (8 atoms, 120 k-points): from 8 s (2 steps) to 20 s (4 steps) on 16 vCPUs (Intel Xeon), summing to 1.9 min.", "r²SCAN+rVV10 single point with band energies, 3 runs (8 atoms, 72 k-points, bands at 39 k-points): 8 to 16 s each on 16 vCPUs (Intel Xeon), summing to 33 s.", "Together these used 39 vCPU-minutes."]}}